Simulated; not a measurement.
{"formula": "Rb2PmDySe4", "space_group": "P2/m", "property": "effective masses", "method": {"name": "r²SCAN+rVV10 without spin–orbit coupling or phonons, as the bare bands' conductivity masses, averaged over each edge's carriers at 300 K", "program": "Our DFT code and BoltzTraP2 26.3.1", "known_error": "We have no test with 4f electrons in the core, and in our tests against HSE06 with spin–orbit coupling, r²SCAN's mean masses were 8% off for the electrons of 12 semiconductors and 13% off for the holes of nine, which were mostly too light."}, "notes": ["A carrier's mass is the harmonic mean over directions.", "The distance to the next band is the least at one k-point, among the states within 0.1 eV of the edge.", "Real 4f levels, which are left out, can lie within the gap, and then take the place of a band edge.", "Coordinates of k are in the reciprocal axes of the conventional cell.", "The remaining notes are on the crystal's structure and ground state.", "Pm and Dy are calculated as trivalent, with their 4f electrons held in the core, so those moments and levels are left out. Their PAW files are pslibrary's, regenerated with an added f projector that was set by agreement with VASP.", "The gap in r²SCAN+rVV10 is usually too narrow, but the 4f levels that are left out, above all Pr's and Tb's, can really lie inside a wide gap, and make the real one narrower still."], "structure": {"cell": {"a": 7.356, "b": 4.246, "c": 8.275, "beta": 107.22}, "sites": [["Rb", "1a", 0, 0, 0], ["Rb", "1e", 0.5, 0.5, 0], ["Pm", "1f", 0, 0.5, 0.5], ["Dy", "1g", 0.5, 0, 0.5], ["Se", "2m", 0.2399, 0, 0.7011], ["Se", "2n", 0.2731, 0.5, 0.3016]], "relaxed_in": "r²SCAN+rVV10", "starting_structure": "a calculated one from the Alexandria database"}, "values": {"electron_mass_mₑ": 0.55, "electron_masses_by_direction_mₑ": {"along b": 0.47, "along a": 0.51, "normal to the ab plane": 0.73}, "electron_density_of_states_mass_mₑ": 1.1, "effective_density_of_conduction_states_at_300_K_per_cm3": 2.8e+19, "conduction_bottom_at": "zone-boundary point k = (0.5, 0.5, −0.5)", "distance_to_the_next_conduction_band_eV": 0.02, "hole_mass_mₑ": 0.72, "hole_masses_by_direction_mₑ": {"along a": 0.52, "along b": 0.52, "normal to the ab plane": 3.2}, "hole_density_of_states_mass_mₑ": 1.4, "effective_density_of_valence_states_at_300_K_per_cm3": 4.2e+19, "valence_top_at": "Γ", "distance_to_the_next_valence_band_eV": 0.0}, "ground_state": {"method": "r²SCAN+rVV10", "program": "our DFT code", "energy_above_hull_meV_per_atom": 3, "magnetic_order_without_4f_moments": "none"}, "notes_on_the_results": {"notes": ["The conduction band comes within 0.02 eV of its bottom at Γ too.", "Two bands meet at the valence top, to within 5 meV."]}, "run_times": {"this_property": ["Our DFT code, r²SCAN+rVV10 single point with band energies (8 atoms, 36 k-points, bands at 64 k-points): 24 s on 4 vCPUs (Intel Xeon).", "Our DFT code, r²SCAN+rVV10 single point with band energies, 5 runs (8 atoms, 36 k-points): from 11 s (bands at 255 k-points) to 17 s (bands at 126 k-points) on 16 vCPUs (Intel Xeon), summing to 68 s.", "BoltzTraP2, band interpolation and Boltzmann transport (8 atoms, 5 bands, 697 irreducible k-points): 36 s on 4 vCPUs (AMD EPYC).", "Together these used 22 vCPU-minutes."]}}